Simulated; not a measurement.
{"material": "amorphous SiO₂/largely crystalline HfO₂ with an oxide layer of 75% Al and 25% Nb", "family": "dipole layers between amorphous silica and largely crystalline hafnia", "design": {"dopant": "Nb", "codopant": "Al", "share": 75}, "added_cations_1e14_per_cm2": {"Al": 5.44, "Nb": 1.81}, "method": "Learned potentials made this structure. NEP89 quenched the two films, and PET-MAD relaxed them, and then, with every mass set to 25 u, melted the middle of the stack at 5000 K, held it at 3200 K for 4.5 ps, cooled it to 1400 K in 9 ps and then to 100 K, and relaxed it. r²SCAN at 500 eV (PAW, Γ point, dipole correction) then relaxed it for up to 12 steps, towards 0.12 eV/Å. Atoms tagged 0 stayed where the potentials put them, and those tagged 2 moved as one body. The undoped stacks' and crystalline oxides' values were calculated beforehand in the DFT code, with the same PAW files. A threshold shift is the vacuum step of a blank, which is the same stack with a layer of HfO₂, less this stack's.", "check_against_measurements": "This method missed its check: for six elements, differences between mean shifts were 0.32 V off, where 0.25 was allowed and predicting no change gives 0.44. That supports a large change's direction, and not its size. The other quantities are unchecked. Measured with Al alone, in other stacks: +40 mV for each 10¹⁴/cm² (Suarez-Segovia et al., IEEE Electron Device Letters), and +0.12 V for 0.56 nm of its oxide (Zheng et al., IEEE Transactions on Electron Devices, 2022). No measured shift was compared for Nb.", "limits": "There is no silicon channel, gate metal or fixed charge, and the layer was put at the interface by hand. The potentials have no explicit long-range electrostatics. PET-MAD's energies favour large dipoles more than r²SCAN's do, so it probably exaggerates differences between layers. The slab's free faces can set its gap. The melt's height is fixed by an assumed volume for each oxide, which the added thickness mostly repeats.", "note": "This is one small glass. Its step scatters from glass to glass by 0.6 to 1.2 V, depending on the layer, so only the mean of many is a prediction. A state's shares are as the DFT code divides it among the atoms, and another division would give other shares.", "zero_of_the_shifts": "The blank only adds HfO₂ to HfO₂, which should shift nothing, yet its vacuum step lies 0.26 ± 0.05 V from that of the stack with no layer, for an unknown cause. So the zero of these shifts is unsure by about that much, and those from the blank were mostly more negative than the measured ones.", "threshold_shift_of_all_cells_V": {"mean": 0.291, "standard_error": 0.074, "cells": 128, "mean_from_the_stack_with_no_layer": 0.556}, "r2SCAN": {"vacuum_step_hafnia_less_silica_eV": -1.9, "slab_gap_eV": 3.6, "highest_filled_state_shares": {"O": 0.95, "Si": 0.0, "Hf": 0.04, "Al": 0.0, "Nb": 0.0}, "lowest_empty_state_shares": {"O": 0.31, "Si": 0.0, "Hf": 0.06, "Al": 0.0, "Nb": 0.63}, "threshold_shift_V": 0.67, "largest_force_left_eV_per_angstrom": 0.119, "dopants": {"Al": {"effective_coordination_number": 4.17, "oxygen_bond_angstrom": 1.79, "share_of_its_oxygens_on_Si": 0.26, "share_of_its_oxygens_on_Hf": 0.79}, "Nb": {"effective_coordination_number": 4.94, "oxygen_bond_angstrom": 1.927, "share_of_its_oxygens_on_Si": 0.0, "share_of_its_oxygens_on_Hf": 1.0}}, "Si_O_Si_bridges": 43, "oxygens_on_one_Si": 10, "O_O_bonds": 0}, "structure_from_the_learned_potentials": {"cell_angstrom": [10.5, 10.5, 29.0], "elements": "O Si O O Si Si O O O O O Si O Si O Si O O Si O O O O Si Si O Si O Si O Si O O O Si Si O O Si O O O Si O Si O Si Si Si O O O Si Si O O O Si O O O O O O O Si O O O O O O O O O Hf Hf O O O O O O O O Hf O O O O O O O Hf O O O O O O Hf Hf O O O O Hf O Hf Hf O O O Hf Hf O O O O Hf O O O Hf O Hf O O O Hf Hf Hf O Hf O Hf O Hf Hf Hf Hf O O Hf O O O O Al O O O Al O Nb O O O Al Al Nb O O Al O Al", "tags": "1000001100100110001011011011110010101011100100010011000011100010000010102122111222221221122212122111122111111221111212211121222222222211112211111111111111111111111111", "positions_angstrom": [[8.318, 9.565, 9.804], [5.124, 1.172, 6.403], [5.323, 3.706, 8.741], [8.865, 1.651, 6.106], [7.66, 2.62, 6.625], [10.136, 1.412, 7.076], [8.864, 5.51, 11.786], [4.007, 0.438, 10.55], [8.237, 4.099, 6.372], [4.528, 6.225, 8.747], [2.583, 7.935, 13.388], [8.641, 9.618, 8.233], [7.549, 8.554, 5.381], [1.035, 0.313, 11.602], [2.536, 3.542, 12.605], [0.167, 6.698, 8.767], [8.772, 8.165, 7.531], [3.753, 8.69, 9.208], [2.989, 10.047, 9.618], [9.89, 0.076, 7.954], [0.971, 3.842, 10.339], [5.165, 1.51, 12.79], [0.75, 8.021, 7.971], [9.366, 7.015, 11.595], [3.667, 8.192, 14.582], [2.434, 0.303, 8.267], [7.207, 8.855, 10.758], [8.062, 7.947, 11.761], [2.185, 4.389, 11.256], [3.408, 4.407, 10.202], [5.025, 7.752, 8.792], [9.002, 6.321, 5.563], [6.198, 1.8, 10.448], [10.246, 2.674, 8.105], [8.885, 3.899, 12.001], [6.013, 2.256, 8.938], [7.508, 3.414, 12.652], [3.163, 4.462, 7.344], [10.42, 2.734, 9.808], [1.862, 5.887, 11.824], [6.302, 9.93, 11.567], [3.552, 1.296, 6.023], [1.809, 5.321, 7.042], [4.194, 1.759, 15.746], [9.44, 5.14, 6.591], [1.423, 5.681, 8.594], [2.34, 0.419, 6.657], [1.406, 6.873, 13.018], [8.935, 7.883, 5.922], [7.305, 10.165, 7.508], [1.765, 9.712, 10.634], [10.181, 3.636, 12.953], [4.047, 4.688, 8.736], [1.264, 8.144, 6.422], [5.156, 1.198, 8.041], [0.493, 4.634, 6.321], [6.211, 7.94, 9.869], [5.383, 0.738, 11.348], [9.038, 3.162, 10.541], [9.471, 5.82, 8.068], [0.996, 1.225, 6.251], [10.416, 8.448, 5.518], [10.487, 7.532, 12.639], [2.024, 6.709, 6.175], [6.22, 2.295, 5.913], [6.49, 9.203, 6.46], [7.465, 2.416, 8.229], [5.609, 8.139, 7.316], [10.122, 7.175, 10.171], [2.268, 9.375, 6.134], [0.483, 1.367, 10.486], [5.518, 10.246, 5.726], [4.334, 4.958, 23.569], [5.62, 4.67, 19.925], [6.818, 10.207, 21.801], [8.293, 3.208, 23.188], [6.459, 5.604, 18.36], [9.979, 6.899, 17.398], [0.799, 8.934, 15.415], [1.569, 3.204, 21.802], [4.336, 8.456, 23.565], [6.816, 3.209, 21.805], [9.541, 3.216, 21.601], [4.337, 1.457, 23.566], [1.494, 4.987, 16.479], [5.704, 4.958, 22.096], [4.294, 10.21, 21.608], [2.955, 1.439, 19.845], [4.794, 3.602, 14.265], [1.569, 6.704, 21.804], [1.894, 1.452, 23.616], [9.588, 1.46, 23.554], [5.559, 2.814, 17.841], [0.455, 4.955, 22.087], [8.175, 1.472, 19.91], [7.148, 8.459, 23.617], [1.893, 4.952, 23.617], [5.435, 10.256, 17.66], [8.25, 4.778, 18.87], [3.255, 7.351, 16.011], [1.114, 7.174, 16.3], [0.458, 8.454, 22.085], [4.29, 6.71, 21.61], [2.828, 3.158, 17.951], [2.124, 0.773, 12.784], [0.324, 3.105, 18.057], [0.57, 3.983, 14.678], [2.876, 4.802, 19.823], [6.836, 1.22, 18.412], [0.459, 1.454, 22.084], [7.149, 1.457, 23.615], [4.58, 6.644, 18.692], [1.53, 2.147, 14.936], [3.305, 2.14, 13.813], [4.071, 10.193, 19.49], [1.894, 8.456, 23.616], [5.49, 5.04, 16.537], [6.818, 6.707, 21.806], [1.571, 10.205, 21.799], [9.476, 6.668, 19.281], [10.308, 8.428, 19.919], [2.82, 8.644, 19.907], [9.587, 4.96, 23.561], [9.274, 3.113, 19.394], [9.589, 8.456, 23.557], [8.294, 6.706, 23.189], [4.289, 3.213, 21.611], [9.541, 6.709, 21.6], [7.147, 4.957, 23.619], [3.039, 3.204, 23.195], [8.295, 10.206, 23.186], [5.706, 1.457, 22.094], [9.544, 10.208, 21.6], [3.041, 10.204, 23.192], [5.581, 8.84, 19.886], [1.557, 1.397, 18.357], [0.246, 1.47, 19.993], [4.245, 3.119, 19.488], [3.041, 6.704, 23.195], [5.707, 8.458, 22.094], [9.542, 10.256, 19.445], [5.468, 1.388, 19.951], [0.16, 4.943, 19.833], [0.493, 0.205, 14.481], [0.196, 0.052, 17.901], [7.845, 9.858, 18.404], [7.555, 7.202, 19.136], [5.072, 7.422, 14.397], [4.147, 0.148, 16.425], [1.038, 6.076, 14.412], [1.818, 6.624, 18.385], [3.775, 9.758, 14.964], [5.072, 6.7, 15.999], [9.414, 1.042, 15.152], [3.197, 6.837, 19.76], [10.373, 10.338, 12.623], [8.321, 2.285, 17.59], [6.226, 7.456, 17.082], [5.303, 3.23, 16.044], [6.582, 8.596, 18.407], [1.568, 4.587, 18.301], [9.449, 3.869, 15.611], [2.934, 0.03, 17.695], [8.549, 2.398, 15.836], [6.854, 2.525, 15.277], [6.244, 2.817, 13.602]]}, "structure_after_r2SCAN": {"cell_angstrom": [10.5, 10.5, 29.0], "elements": "O Si O O Si Si O O O O O Si O Si O Si O O Si O O O O Si Si O Si O Si O Si O O O Si Si O O Si O O O Si O Si O Si Si Si O O O Si Si O O O Si O O O O O O O Si O O O O O O O O O Hf Hf O O O O O O O O Hf O O O O O O O Hf O O O O O O Hf Hf O O O O Hf O Hf Hf O O O Hf Hf O O O O Hf O O O Hf O Hf O O O Hf Hf Hf O Hf O Hf O Hf Hf Hf Hf O O Hf O O O O Al O O O Al O Nb O O O Al Al Nb O O Al O Al", "tags": "1000001100100110001011011011110010101011100100010011000011100010000010102122111222221221122212122111122111111221111212211121222222222211112211111111111111111111111111", "positions_angstrom": [[8.301, 9.576, 9.806], [5.124, 1.172, 6.403], [5.323, 3.706, 8.741], [8.865, 1.651, 6.106], [7.66, 2.62, 6.625], [10.136, 1.412, 7.076], [8.735, 5.474, 11.658], [3.917, 0.425, 10.536], [8.237, 4.099, 6.372], [4.528, 6.225, 8.747], [2.469, 7.814, 13.216], [8.641, 9.618, 8.233], [7.549, 8.554, 5.381], [0.908, 0.205, 11.502], [2.371, 3.454, 12.552], [0.167, 6.698, 8.767], [8.772, 8.165, 7.531], [3.753, 8.69, 9.208], [2.937, 10.011, 9.594], [9.89, 0.076, 7.954], [0.91, 3.774, 10.272], [5.042, 1.442, 12.716], [0.75, 8.021, 7.971], [9.266, 6.973, 11.535], [3.581, 8.002, 14.382], [2.434, 0.303, 8.267], [7.182, 8.851, 10.736], [7.997, 7.934, 11.756], [2.116, 4.31, 11.182], [3.38, 4.341, 10.18], [5.025, 7.752, 8.792], [9.002, 6.321, 5.563], [6.159, 1.756, 10.436], [10.246, 2.674, 8.105], [8.729, 3.869, 11.88], [6.013, 2.256, 8.938], [7.334, 3.417, 12.519], [3.163, 4.462, 7.344], [10.34, 2.688, 9.778], [1.753, 5.812, 11.682], [6.236, 9.894, 11.535], [3.552, 1.296, 6.023], [1.809, 5.321, 7.042], [4.067, 1.567, 15.57], [9.44, 5.14, 6.591], [1.423, 5.681, 8.594], [2.34, 0.419, 6.657], [1.292, 6.753, 12.894], [8.935, 7.883, 5.922], [7.305, 10.165, 7.508], [1.676, 9.634, 10.542], [10.019, 3.549, 12.812], [4.047, 4.688, 8.736], [1.264, 8.144, 6.422], [5.156, 1.198, 8.041], [0.493, 4.634, 6.321], [6.219, 7.914, 9.847], [5.313, 0.686, 11.29], [8.929, 3.126, 10.439], [9.471, 5.82, 8.068], [0.996, 1.225, 6.251], [10.416, 8.448, 5.518], [10.373, 7.433, 12.608], [2.024, 6.709, 6.175], [6.22, 2.295, 5.913], [6.49, 9.203, 6.46], [7.465, 2.416, 8.229], [5.609, 8.139, 7.316], [10.061, 7.189, 10.143], [2.268, 9.375, 6.134], [0.362, 1.305, 10.448], [5.518, 10.246, 5.726], [4.146, 4.718, 23.321], [5.433, 4.455, 19.693], [6.63, 9.967, 21.553], [8.105, 2.967, 22.94], [6.305, 5.407, 18.153], [9.839, 6.618, 17.165], [0.686, 8.759, 15.263], [1.38, 2.964, 21.554], [4.148, 8.216, 23.318], [6.627, 2.968, 21.558], [9.352, 2.976, 21.353], [4.148, 1.217, 23.318], [1.415, 4.771, 16.265], [5.515, 4.718, 21.848], [4.105, 9.969, 21.361], [2.781, 1.202, 19.6], [4.609, 3.504, 14.148], [1.38, 6.464, 21.557], [1.706, 1.212, 23.368], [9.4, 1.219, 23.306], [5.409, 2.591, 17.642], [0.267, 4.714, 21.84], [8.01, 1.24, 19.686], [6.96, 8.218, 23.369], [1.705, 4.712, 23.37], [5.293, 10.019, 17.437], [8.08, 4.566, 18.691], [3.146, 7.165, 15.806], [0.992, 6.993, 16.112], [0.27, 8.213, 21.837], [4.102, 6.469, 21.362], [2.678, 2.939, 17.719], [1.986, 0.652, 12.69], [0.169, 2.886, 17.815], [0.443, 3.818, 14.52], [2.714, 4.587, 19.588], [6.688, 0.991, 18.201], [0.27, 1.213, 21.836], [6.961, 1.216, 23.368], [4.438, 6.458, 18.463], [1.37, 1.968, 14.846], [3.16, 2.002, 13.701], [3.902, 9.958, 19.246], [1.706, 8.215, 23.368], [5.325, 4.836, 16.367], [6.629, 6.467, 21.558], [1.383, 9.964, 21.551], [9.306, 6.431, 19.043], [10.137, 8.197, 19.666], [2.644, 8.419, 19.675], [9.399, 4.719, 23.314], [9.113, 2.883, 19.15], [9.4, 8.216, 23.309], [8.106, 6.465, 22.941], [4.1, 2.972, 21.363], [9.353, 6.468, 21.352], [6.958, 4.717, 23.371], [2.851, 2.963, 22.947], [8.106, 9.965, 22.938], [5.517, 1.216, 21.846], [9.356, 9.968, 21.352], [2.852, 9.963, 22.944], [5.419, 8.613, 19.639], [1.401, 1.186, 18.104], [0.082, 1.237, 19.738], [4.079, 2.889, 19.25], [2.852, 6.463, 22.947], [5.518, 8.217, 21.846], [9.392, 10.023, 19.186], [5.294, 1.151, 19.717], [0.002, 4.713, 19.595], [0.324, 0.044, 14.358], [0.033, -0.154, 17.638], [7.697, 9.639, 18.16], [7.401, 7.007, 18.898], [4.949, 7.18, 14.168], [4.029, -0.058, 16.21], [0.943, 5.912, 14.26], [1.67, 6.41, 18.168], [3.734, 9.561, 14.749], [4.941, 6.478, 15.772], [9.228, 0.883, 14.968], [3.049, 6.614, 19.526], [10.246, 10.182, 12.494], [8.155, 2.093, 17.381], [6.093, 7.239, 16.84], [5.145, 3.049, 15.88], [6.42, 8.391, 18.151], [1.407, 4.372, 18.076], [9.322, 3.709, 15.452], [2.787, -0.192, 17.445], [8.39, 2.258, 15.635], [6.702, 2.42, 15.092], [6.077, 2.788, 13.452]]}, "run_times": ["melt and quench of 2 cells with the learned potential PET-MAD, 64 runs (166 atoms): 2,433 to 7,485 s each on 4 vCPUs (AMD EPYC, Intel Xeon).", "r²SCAN relaxation, 128 runs (166 atoms): 93 to 1,123 s each on 16 vCPUs (AMD EPYC, Intel Xeon).", "HSE06 single point, 4 runs (166 atoms): 483 to 681 s each on 16 vCPUs (AMD EPYC)."]}